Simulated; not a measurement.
{"formula": "K6VP4", "space_group": "P6_3mc", "property": "relaxed structure and formation energy", "method": {"name": "r²SCAN+rVV10", "program": "dft"}, "notes": ["A learned potential took the relaxation's first steps, and DFT finished it. No distortion of lower symmetry was looked for, except any that an order of spins or orbitals brings, so the crystal may be unstable against one.", "The hull is built from a list of measured and predicted phases of these elements, in the same method. Most of those were relaxed by a learned potential and then loosely by DFT, which in a few left the potential's cell as it was.", "In our tests the cohesive energies of 22 transition metals missed by 0.4 eV per atom on average, and a compound carries its elements' errors in proportion.", "The states at the Fermi level are averaged over about 0.1 eV.", "A label such as K1 counts that element's sites, in the structure's order.", "The formation energy is relative to bcc K, bcc V and black P (measured enthalpies usually start from red P or else from white P, which lies higher).", "Our list of phases has no other structure of this formula, so none was compared.", "r²SCAN+rVV10 can give a metal moments that are too large, or that the real one lacks, and can choose the wrong order."], "values": {"formation_energy_eV_per_atom": -0.529, "energy_above_hull_meV_per_atom": 22, "cohesive_energy_eV_per_atom": 2.77, "band_gap_eV": 0.0, "states_at_fermi_level_per_eV_per_atom": 0.88, "unenhanced_sommerfeld_coefficient_mJ_per_K2_per_mol_of_atoms": 2.08, "density_g_per_cm3": 2.01, "volume_Å3_per_atom": 30.79, "magnetic_order": "ferromagnetic", "kind_of_order_is_decided_in_this_method": true, "net_moment_μB_per_formula_unit": 1.0, "dimensions_of_bonding": 3, "is_polar": true, "nearest_neighbours_Å": {"V–P": 2.26, "K–P": 3.22}, "neighbours": {"K1": "4 P (1 at 3.22, 1 at 3.26 and 2 at 3.30 Å) [KP₄, with angles of 69, 103, 109 and 139°]", "K2": "6 P at 3.28 to 3.68 Å, 1 V at 3.52 Å and 2 K at 3.65 Å", "V": "4 P (1 at 2.26 and 3 at 2.29 Å) [VP₄ tetrahedron]", "P1": "1 V at 2.26 Å and 9 K (3 at 3.26, 3 at 3.47 and 3 at 3.68 Å)", "P2": "1 V at 2.29 Å and 7 K at 3.22 to 3.38 Å"}, "lowest_mixture_of_other_formulas": [{"formula": "K2VP2", "space_group": "Ibam", "share_of_atoms": 0.455, "formation_energy_eV_per_atom": -0.683, "structure_is_from": "our own calculations"}, {"formula": "K3P", "space_group": "P6_3/mmc", "share_of_atoms": 0.312, "formation_energy_eV_per_atom": -0.36, "structure_is_from": "the Materials Project"}, {"formula": "K5P4", "space_group": "C2/m", "share_of_atoms": 0.234, "formation_energy_eV_per_atom": -0.547, "structure_is_by_analogy": true}], "energy_above_that_mixture_meV_per_atom": 22}, "structure": {"cell": {"a": 9.959, "c": 7.888}, "sites": [["K", "6c", 0.1445, 0.8555, 0], ["K", "6c", 0.4688, 0.5312, 0.3132], ["V", "2b", "1/3", "2/3", 0.7027], ["P", "2b", "1/3", "2/3", 0.9887], ["P", "6c", 0.2068, 0.7932, 0.6149]], "relaxed_in": "r²SCAN+rVV10", "before_relaxation": {"source": "a calculated one from the Alexandria database", "space_group": "P6_3mc", "cell": {"a": 10.046, "c": 8.022}, "sites": [["K", "6c", 0.1446, 0.8554, 0], ["K", "6c", 0.4683, 0.5317, 0.318], ["V", "2b", "1/3", "2/3", 0.7079], ["P", "2b", "1/3", "2/3", 0.9917], ["P", "6c", 0.2072, 0.7928, 0.6193]]}}, "notes_on_the_results": {"notes": ["The relaxed crystal is itself among the listed phases, one from Alexandria.", "Its Fermi level lies about 0.1 eV below a gap of about 0.9 eV, with 2 holes between them for every 22 atoms."], "on_the_method": {"known_error": "On compounds with a large volume per atom in our tests, it missed measured formation enthalpies by 0.06 eV per atom and volumes by 1.7% on average. Its competing phases and elements may have used any of our builds. Put on one zero, their energies agreed within 0.13 meV per atom in nine of ten, but about one magnetic run in fifty ended in another state."}}, "run_times": {"relaxation_and_ground_state": ["The learned potential PET-OMat, first guess at the structure, which DFT may not use (22 atoms): 10 s on 4 vCPUs (AMD EPYC).", "r²SCAN+rVV10 single point (22 atoms, 3×3×3 k-mesh, spin-polarised): 49 s on 4 vCPUs (Intel Xeon).", "r²SCAN+rVV10 single point, 10 runs: from 9 s (22 atoms, 80 k-points, light settings) to 2.2 min (44 atoms, 126 k-points, spin-polarised) on 16 vCPUs, summing to 6.3 min.", "r²SCAN+rVV10 relaxation (22 atoms, 80 k-points, spin-polarised, 4 steps): 31 s on 16 vCPUs (AMD EPYC).", "r²SCAN+rVV10 single point with band energies, 2 runs (22 atoms, 252 k-points, spin-polarised): 54 s (bands at 19 k-points) and 62 s (bands at 64 k-points) on 16 vCPUs (AMD EPYC).", "Together these used 2.4 vCPU-hours."]}}